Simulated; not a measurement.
{"formula": "MnFeB", "space_group": "Cmcm", "property": "magnetocrystalline anisotropy and orbital moments", "method": {"name": "r²SCAN with spin–orbit coupling, in the projected form, by second variation, summed by tetrahedra", "program": "dft", "known_error": "On 20 ferromagnetic metals in our tests, given their measured structures and orders, it had the measured easy direction for 16 and the anisotropy constant within a factor of two for 10, but another order can reverse its sign. r²SCAN has no unique form for spins that can tilt. On 60 random magnets with small cells, in the DFT code but with smearing, older PAW data and coarser k-meshes, the spin–orbit part in its multicollinear form, which we trust less, differed from the projected form's by a median of 21%, and had the other sign for 6. In the projected form, second variation came within 10% of self-consistent runs for 56 of the 58 of those that had both."}, "notes": ["The anisotropy field is 2K/M, the magnetic hardness is √(K/μ₀M²), and the bound on the energy product is for a coercivity as large as that field.", "The anisotropy is for 0 K, and includes the dipolar energy. We haven't tested the orbital moments against measurements.", "The remaining notes are on the crystal's structure and ground state.", "r²SCAN puts the magnetic metals Cr, Fe and Co too low in energy beside many of their compounds, so one that has been made can seem unstable, most of all where that element is among its competing phases.", "r²SCAN can give a metal moments that are too large, or that the real one lacks, and can choose the wrong order."], "structure": {"cell": {"a": 2.908, "b": 13.452, "c": 2.91}, "sites": [["Mn", "4c", 0, 0.0855, 0.25], ["Fe", "4c", 0, 0.2997, 0.25], ["B", "4c", 0, 0.462, 0.25]], "relaxed_in": "r²SCAN", "starting_structure": "a calculated one from the Alexandria database"}, "values": {"anisotropy_constant_MJ_per_m3": 0.33, "anisotropy_energy_meV_per_magnetic_atom": 0.03, "easy_axis": "c", "hard_axis": "b", "direction_is_clear_of_the_k_point_error": true, "anisotropy_field_T": 0.44, "magnetic_hardness_parameter": 0.34, "bound_on_the_energy_product_kJ_per_m3": 513, "spin_magnetisation_T": 1.9, "orbital_moments_μB": {"spins along c": {"Mn": 0.015, "Fe": 0.048}, "spins along a": {"Mn": 0.016, "Fe": 0.047}}}, "ground_state": {"method": "r²SCAN", "program": "dft", "energy_above_hull_meV_per_atom": 47, "magnetic_order": "ferromagnetic"}, "notes_on_the_results": {"notes": ["Spin–orbit coupling is added to the collinear state by second variation. In r²SCAN the spin moments within atomic spheres are Mn 2.21, Fe 2.65, B −0.12 μB. The magnetic atoms are taken to be those of Mn and Fe.", "The easiest direction is c. Spins along a cost 0.0297 meV per magnetic atom more, and along b, the hardest, 0.0407. The barrier between the first two is K = 0.334 MJ/m³, to within about 0.013 from the k-points and how they are summed.", "In meV per magnetic atom, the energy along a less that along c is made of +0.0268 from spin–orbit coupling in second variation with smearing, −0.0004 from removing the smearing and +0.0033 from the dipolar fields between the atoms (without a sample's shape). Half the change in each element's spin–orbit energy is Mn +0.0108, Fe +0.0160, B −0.0001. That splits what two elements cause together equally between them, and would add up to the first part if second order were exact.", "Orbital moments are means over a site's atoms, projected on orthogonalised (Löwdin) atomic orbitals, in second variation, and positive where parallel to the atom's spin.", "The dipolar part is summed over the spin density of the run without spin–orbit coupling. It leaves out each atom's field on itself, taking an atom to be all the points that lie nearest to it. With touching spheres as the atoms, it would be +0.0035 meV per magnetic atom, in place of +0.0033.", "In its projected form, r²SCAN sees the spin density only along the direction that is being tested, so a tilt of the spins away from that direction has no exchange field.", "The finest k-mesh has 6,400 points. The directions' energies are summed on it by tetrahedra, which have no smearing but converge more slowly with the k-mesh. The density, the spin and orbital moments and the elements' shares have a Gaussian smearing of 0.1 eV. The PAW data and the cutoff, of 561 eV, are the defaults of the DFT code."]}, "run_times": {"this_property": ["r²SCAN single point (6 atoms, 800 k-points, spin-polarised): 25 s on 4 vCPUs (Intel Xeon).", "NumPy and SciPy, dipolar sum over the spin density: 4 s on 4 vCPUs (Intel Xeon).", "r²SCAN single point with force-theorem magnetic anisotropy, continued from the converged state (6 atoms, 800 k-points, 6,400-point k-mesh for the non-self-consistent bands, spin-polarised): 4.9 min on 4 vCPUs (Intel Xeon).", "Together these used 22 vCPU-minutes."]}}